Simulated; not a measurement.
{"formula": "Pd4Cu5", "space_group": "Immm", "property": "orbital make-up of the electronic states", "method": {"name": "r²SCAN, with Löwdin's projections of the states", "program": "our DFT code", "known_error": "In our tests on 61 crystals, our DFT code and VASP agreed within 0.05 eV on a centre and 1 point on a share nine times in ten, but another choice of orbitals often changes a share by 10 to 60% of itself, and typically moves a centre by 0.1 eV, or by 0.3 for an early metal's d and 0.7 for a metal's p."}, "notes": ["Our DFT code projects the states on free atoms' orbitals, made orthogonal by Löwdin's method, and our own script averages over energy, so counts and shares are approximate.", "A shell's centre is the mean energy of the middle 80% of its filled states, over all its element's atoms, and its marks are the means around their 10% and 90% points. Its count includes its share of the bonds, so a formally empty shell has one too.", "Energies are from the Fermi level, and states are counted down to −12 eV. A shell may have gaps between its marks, so its centre is a mean and needn't be a level. Weight in a distant band can pull a mark far out, and the centre too.", "Densities of states are of both spins, and are converged to about 5%, except beside narrow peaks and in dips. Those at the Fermi level are averaged over about 0.1 eV, so beside a steep edge they take in its tail.", "The rest of the states lies in shells that aren't named, such as most elements' outer s, or in no orbital, as between the atoms. Most metals' empty p shells aren't projected on, so their neighbours' counts and shares take in part of that weight."], "structure": {"cell": {"a": 2.733, "b": 8.099, "c": 10.65}, "sites": [["Pd", "8l", 0, 0.3288, 0.3421], ["Cu", "2a", 0, 0, 0], ["Cu", "4g", 0, 0.3494, 0], ["Cu", "4i", 0, 0, 0.3322]], "relaxed_in": "r²SCAN", "starting_structure": "a calculated one from the Alexandria database"}, "values": {"filled_shells": {"Pd 4d": {"electrons_per_atom": 9.4, "centre_eV": -2.64, "lower_mark_eV": -4.7, "upper_mark_eV": -0.6}, "Cu 3d": {"electrons_per_atom": 9.8, "centre_eV": -2.37, "lower_mark_eV": -4.0, "upper_mark_eV": -1.0}}, "states_at_the_fermi_level_per_eV_per_atom": 0.37, "mean_states_per_eV_per_atom_in_ranges_from_the_fermi_level": {"−1.5 to 0 eV": 1.68, "−0.3 to 0 eV": 0.61, "0 to 0.3 eV": 0.31, "0 to 1.5 eV": 0.28}, "shares_at_the_fermi_level_percent": {"Pd 4d": 51, "Cu 3d": 19, "the rest": 30}, "states_at_the_fermi_level_per_eV_per_atom_of_its_element": {"Pd 4d": 0.43, "Cu 3d": 0.13}}, "ground_state": {"method": "r²SCAN", "program": "our DFT code", "energy_above_hull_meV_per_atom": 30, "magnetic_order": "none"}, "notes_on_the_results": {"notes": ["Within 1.5 eV of the Fermi level the density of states, per eV and atom and averaged over about 0.1 eV, is highest (2.48) at the lower end of that range. Within 1.5 eV of the Fermi level it is lowest (0.24) at +1.35 eV."]}, "run_times": {"this_property": ["Our DFT code, r²SCAN single point with density of states (9 atoms, 14×14×14 k-mesh, 25×25×25 k-mesh for the density of states): 1.9 min on 16 vCPUs (AMD EPYC)."]}}